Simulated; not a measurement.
{"formula": "NiAgZn2", "space_group": "R-3m", "property": "Bader charges", "method": {"name": "r²SCAN, with Bader's analysis of the density", "program": "our DFT code", "known_error": "In our tests on over 100 crystals, our DFT code's and VASP's mean charges of an element differed by 0.01 e in the median, and by about 0.3 e at most, in perchlorates, where our DFT code's match a calculation with all the electrons."}, "notes": ["A Bader charge is not an oxidation state: in a salt it's usually smaller, and in an alloy it also counts how the atoms share the space.", "Our own script averages the atoms' charges, and gives any maximum of the density on a bond between two like atoms of a non-metal or metalloid to those atoms.", "Electrons between the atoms, as in an electride, count as an atom's unless the density has a maximum there."], "structure": {"cell": {"a": 2.757, "c": 25.205}, "sites": [["Ni", "3a", 0, 0, 0], ["Ag", "3b", 0, 0, 0.5], ["Zn", "6c", 0, 0, 0.2584]], "relaxed_in": "r²SCAN", "starting_structure": "a calculated one from the Alexandria database"}, "values": {"mean_charges_e": {"Ni": -0.19, "Ag": -0.18, "Zn": 0.18}, "mean_basin_volumes_Å3": {"Ni": 12.7, "Ag": 16.6, "Zn": 13.0}}, "ground_state": {"method": "r²SCAN", "program": "our DFT code", "energy_above_hull_meV_per_atom": 122, "magnetic_order": "none"}, "run_times": {"this_property": ["Our DFT code, r²SCAN single point with Bader charges (4 atoms, 4,563 k-points): 17 s on 4 vCPUs (AMD EPYC)."]}}